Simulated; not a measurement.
{"formula": "Zn(OH)2", "space_group": "P2_12_12_1", "property": "lattice thermal conductivity", "of": {"temperature_K": 600}, "method": {"name": "the phonons' Boltzmann equation with three-phonon, four-phonon and isotope scattering, and wave-like tunnelling between branches, on forces from r²SCAN", "program": "The DFT code, phono3py 4.13 and FourPhonon 1.3, with our own scripts for the force constants", "known_error": "In our tests near 300 K, some in PBEsol, crystals that were too anharmonic for this method or had imaginary modes came out at 0.3 to 4 times the measured value."}, "notes": ["The crystal is taken as perfectly ordered, and any mixing of its elements on one kind of site, as in a solid solution, would usually lower the conductivity, and greatly if their masses differ widely.", "An element's sites are numbered in the order in which the structure lists them.", "Wavevectors q are in the reciprocal axes of the conventional cell.", "The remaining notes are on the crystal's structure and ground state.", "The gap in r²SCAN is typically 20 to 30% too narrow, by our tests."], "caution": "Some of these results are doubtful; see the notes after them.", "structure": {"cell": {"a": 4.921, "b": 5.236, "c": 8.063}, "sites": [["Zn", "4a", 0.0617, 0.1561, 0.1268], ["O", "4a", 0.1349, 0.6107, 0.5821], ["O", "4a", 0.1872, 0.836, 0.2201], ["H", "4a", 0.143, 0.1376, 0.7827], ["H", "4a", 0.1953, 0.4366, 0.6086]], "relaxed_in": "r²SCAN", "starting_structure": "a calculated one from the Materials Project"}, "values": {"conductivity_W_per_m_K": null}, "ground_state": {"method": "r²SCAN", "program": "dft", "energy_above_hull_meV_per_atom": 1, "magnetic_order": "none"}, "notes_on_the_results": {"notes": ["The conductivity isn't settled, since in displacements as large as thermal motion's at 600 K the cubic forces are 32.7% of the harmonic ones, and we trust force constants of the lattice at rest only up to 30%. The fitted force constants give no imaginary phonon.", "The calculation gives its phonons a mean width of 13.0% of their frequencies, which is too wide for the method, whose limit is 8%. That width may be the method's error, since the crystal has stiff bonds, with phonons up to 3437 cm⁻¹, and where such bonds swing, as in a molecular ion, this method can overstate four-phonon scattering. Without four-phonon scattering, whose calculated rates are unsure once they are so high, the mean width would be 3.6%. The solution itself came to 2.82 W/(m K), as a mean over directions. That and the figures below may be far off, and count as no values. In our tests, crystals that were too anharmonic mostly came out at 0.4 to 0.9 times their measured conductivities, but CuI at 4 times. The force constants were fitted to the forces in 70 randomly displaced supercells, with Born charges found by perturbation theory with r²SCAN.", "By direction, the solution came to 2.81 W/(m K) along a, 2.98 along b and 2.68 along c.", "The heat capacity is 2.96 MJ/(m³ K). In displacements as large as classical thermal motion's, the cubic forces are 33% of the harmonic ones. The strongest bonds set that figure, which says little of a loosely held atom. Over all the modes, most of which carry little heat, the phonons' widths are on average 13.0% of their frequencies, and would be 3.6% without four-phonon scattering. Four-phonon collisions make 30% of the scattering of those that carry the heat.", "Half of the heat is carried by phonons below 44 cm⁻¹, and nine tenths below 92, in a spectrum that reaches 3437 and whose widest gap runs from 1175 to 3258. Half is carried by free paths of over 22 nm, in modes that hold 0.67% of the heat capacity. Half is carried by phonons that are faster than 2.2 km/s, and half by those that live longer than 7.6 ps. These medians follow whichever modes still carry the heat, so more scattering can raise them.", "By frequency, 43% of the heat is carried below 40 cm⁻¹, and from there, in steps of 20 cm⁻¹, the shares are 28, 15, 5, 3 and 1%, with 4% above 140. By branch, counted from the lowest at each wavevector, the first 6 carry 30, 31, 20, 5, 5 and 1%, and the other 54 together 7%.", "These are the 8 modes with the largest shares of the heat on this mesh of 315 wavevectors, each with its number of equivalent wavevectors, its frequency, speed and lifetime, and their joint share: branch 2 at q = (0, 0, 1/5), ×2, 24 cm⁻¹, 2.7 km/s, 43 ps, 3.4%; branch 2 at q = (1/9, 0, 0), ×2, 21 cm⁻¹, 2.7 km/s, 46 ps, 3.2%; branch 2 at q = (0, 1/7, 0), ×2, 23 cm⁻¹, 2.5 km/s, 39 ps, 3.0%; branch 1 at q = (0, 0, 1/5), ×2, 20 cm⁻¹, 2.5 km/s, 41 ps, 2.9%; branch 3 at q = (0, 0, 1/5), ×2, 33 cm⁻¹, 4.0 km/s, 16 ps, 2.7%; branch 2 at q = (1/9, 1/7, 1/5), ×8, 36 cm⁻¹, 2.4 km/s, 14 ps, 2.6%; branch 2 at q = (1/9, 1/7, 0), ×4, 30 cm⁻¹, 2.4 km/s, 21 ps, 2.4%; branch 3 at q = (1/9, 0, 1/5), ×4, 51 cm⁻¹, 4.3 km/s, 6.8 ps, 2.3%. The modes nearest Γ also stand for the longer waves that the mesh misses, so their shares, and those of the lowest frequencies, depend on the mesh. The four-phonon rates are sampled at random, so the lifetime and share of a mode that is scattered mostly that way can be far off.", "It would be 36% higher without four-phonon scattering, 1% higher with one isotope of each element, and the same by relaxation times, which treat every collision as resisting the flow. Tunnelling between modes gives 25% of it, or 0.70 W/(m K), which is left out of the shares of the heat above. Our own correction for the longest sound waves, which phono3py's mesh samples poorly, gives 13% of the conductivity. In grains of 100 nm, whose walls scatter every phonon, it is 2.29 W/(m K), or 81% as much. That includes 0.70 W/(m K) of tunnelling, which was calculated again with the walls' scattering added to the modes' widths. Of the heat in those grains, tunnelling aside, half is carried below 51 cm⁻¹ and nine tenths below 102, and the lowest three branches carry 76%. With tunnelling, the conductivity within such a grain is 2.28 W/(m K) along a, 2.50 along b and 2.08 along c. Tunnelling isn't calculated again for the mean values without four-phonon scattering and with one isotope of each element, but is held at 0.70 W/(m K).", "By the fitted force constants, the lowest optical mode at Γ is 65 cm⁻¹, with 68% of its kinetic energy on Zn and 30% on O (19% on O2 and 11% on O1); and the lowest mode of the waves that double the cell, at q = (0, 0, 1/2), is 47 cm⁻¹, moving the atoms mostly along b, with 67% of its kinetic energy on Zn and 31% on O (17% on O2 and 14% on O1). A mode can be low because its atoms are heavy, so these shares needn't show which atom is held most loosely.", "At 600 K its phonons are strongly damped. Heat then also shifts their frequencies, which is left out, and can change the value by a third or more. The widths and the four-phonon share may be too high, and the conductivity too low, since the crystal has stiff bonds, with phonons up to 3437 cm⁻¹, and where such bonds swing, as in a molecular ion, this method can overstate four-phonon scattering. Hydrogen's zero-point motion is large, and its effect on the force constants is left out. In our test, r²SCAN gave LiH 1.5 times its measured conductivity, and NaH 3 times a pressed pellet's.", "A separate calculation of its harmonic spectrum, by frozen waves, found no imaginary mode at its own wavevectors."]}, "run_times": {"this_property": ["Drawing of randomly displaced supercells: 2 s on 4 vCPUs (Intel Xeon).", "r²SCAN single point, 70 runs: from 5 s (60 atoms, 9 k-points) to 16 s (100 atoms, 2×2×2 k-mesh) on 16 vCPUs, summing to 11 min.", "r²SCAN single point, 4 runs (60 atoms, 6 k-points): 12 to 14 s each on 4 vCPUs (AMD EPYC), summing to 51 s.", "r²SCAN DFPT permittivity and Born charges with their ground state (20 atoms, 48 k-points, further k-points of its own for the field's response): 13 s on 16 vCPUs (AMD EPYC).", "phono3py and FourPhonon, phonon Boltzmann transport with three-phonon scattering and randomly sampled four-phonon processes, after a fit of force constants to given forces (20 atoms, 315 three-phonon q-points): 5.2 min on 16 vCPUs (AMD EPYC).", "Together these used 4.3 vCPU-hours."]}}